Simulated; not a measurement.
{"formula": "NbWCr2", "space_group": "Fm-3m", "property": "relaxed structure and formation energy", "method": {"name": "r²SCAN", "program": "dft", "known_error": "On magnetic metals in our tests, it missed measured formation enthalpies by 0.08 eV per atom and volumes by 2% on average. Its competing phases and elements may have used any of our builds. Put on one zero, their energies agreed within 0.13 meV per atom in nine of ten, but about one magnetic run in fifty ended in another state."}, "notes": ["A learned potential took the relaxation's first steps, and DFT finished it. No distortion of lower symmetry was looked for, except any that an order of spins or orbitals brings, so the crystal may be unstable against one.", "The values with spin–orbit coupling rest on a further run, with no atom moved and the spins started along c. All the others leave it out.", "The hull is built from a list of measured and predicted phases of these elements, in the same method. Most of those were relaxed by a learned potential and then loosely by DFT, which in a few left the potential's cell as it was.", "In our tests the cohesive energies of 22 transition metals missed by 0.4 eV per atom on average, and a compound carries its elements' errors in proportion.", "The states at the Fermi level are averaged over about 0.1 eV.", "The formation energy is relative to bcc Nb, bcc W and antiferromagnetic bcc Cr.", "Our list of phases has no other structure of this formula, so none was compared.", "r²SCAN puts the magnetic metals Cr, Fe and Co too low in energy beside many of their compounds, so one that has been made can seem unstable, most of all where that element is among its competing phases. In our tests, the formation energies of CoSb, Co₂P, Zr₂Co, HfCo₂, FeGe, FeSi and Cr₃Si lay about 0.1 to 0.2 eV per atom above measured ones, but those of Pt's alloys with Cr or Fe (CrPt₃, FePt, FePt₃ and Fe₃Pt) lay about as far below."], "caution": "Some of these results are doubtful; see the notes after them.", "values": {"formation_energy_eV_per_atom": 0.136, "energy_above_hull_meV_per_atom": 166, "cohesive_energy_eV_per_atom": 5.21, "band_gap_eV": 0.0, "states_at_fermi_level_per_eV_per_atom": 0.54, "unenhanced_sommerfeld_coefficient_mJ_per_K2_per_mol_of_atoms": 1.28, "density_g_per_cm3": 11.16, "volume_Å3_per_atom": 14.17, "magnetic_order": "ferromagnetic", "kind_of_order_is_decided_in_this_method": false, "net_moment_μB_per_formula_unit": 0.63, "formation_energy_with_spin_orbit_eV_per_atom": 0.141, "band_gap_with_spin_orbit_eV": 0.0, "states_at_fermi_level_with_spin_orbit_per_eV_per_atom": 0.57, "dimensions_of_bonding": 3, "is_polar": false, "nearest_neighbours_Å": {"Nb–Cr": 2.64, "W–Cr": 2.64}, "neighbours": {"Nb": "8 Cr at 2.64 Å and 6 W at 3.05 Å", "W": "8 Cr at 2.64 Å and 6 Nb at 3.05 Å", "Cr": "4 Nb at 2.64 Å, 4 W at 2.64 Å and 6 Cr at 3.05 Å"}, "lowest_mixture_of_other_formulas": [{"formula": "NbW", "space_group": "Fd-3m", "share_of_atoms": 0.5, "formation_energy_eV_per_atom": -0.058, "structure_is_from": "OQMD"}, {"formula": "Cr", "share_of_atoms": 0.5}], "energy_above_that_mixture_meV_per_atom": 166}, "structure": {"cell": {"a": 6.098}, "sites": [["Nb", "4a", 0, 0, 0], ["W", "4b", 0.5, 0.5, 0.5], ["Cr", "8c", 0.25, 0.25, 0.25]], "relaxed_in": "r²SCAN", "before_relaxation": {"source": "a calculated one from the Alexandria database", "space_group": "Fm-3m", "cell": {"a": 6.13}, "sites": [["Nb", "4a", 0, 0, 0], ["W", "4b", 0.5, 0.5, 0.5], ["Cr", "8c", 0.25, 0.25, 0.25]]}}, "notes_on_the_results": {"notes": ["The magnetic order is undecided, since the lowest states are too close to rank with confidence. DFT often gives a metal weak moments that the real one lacks, so this one's may not be real."]}, "run_times": {"relaxation_and_ground_state": ["The learned potential PET-OMat, first guess at the structure, which DFT may not use (4 atoms): 12 s on 4 vCPUs (AMD EPYC).", "r²SCAN single point, 16 runs: from 3 s (4 atoms, 8×8×8 k-mesh, light settings) to 34 s (8 atoms, 256 k-points, spin-polarised, light settings) on 4 vCPUs (Intel Xeon), summing to 3.8 min.", "r²SCAN relaxation, 8 runs (4 atoms): from 12 s (9×9×9 k-mesh, spin-polarised, 4 steps) to 20 s (9×9×9 k-mesh, spin-polarised, 7 steps) on 4 vCPUs (Intel Xeon), summing to 2.0 min.", "r²SCAN relaxation, 4 runs (4 atoms, 16×16×16 k-mesh, spin-polarised): from 8 s (5 steps) to 19 s (4 steps) on 16 vCPUs, summing to 50 s.", "r²SCAN single point, 10 runs (spin-polarised, light settings): from 10 s (4 atoms, 8×8×8 k-mesh) to 63 s (8 atoms, 256 k-points) on 4 vCPUs (Intel Xeon), summing to 4.5 min.", "r²SCAN single point with band energies (4 atoms, 16×16×16 k-mesh, bands at 132 k-points, spin-polarised): 28 s on 4 vCPUs (Intel Xeon).", "r²SCAN single point with density of states (4 atoms, 13×13×13 k-mesh, spin-polarised): 13 s on 4 vCPUs (Intel Xeon).", "r²SCAN+SOC single point with density of states (4 atoms, 13×13×13 k-mesh): 26 s on 16 vCPUs (Intel Xeon).", "Together these used 65 vCPU-minutes."]}}